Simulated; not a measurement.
{"series": "On α-AlF₃(01-12) at its sixfold site, HL hands one L to one Al atom, and leaves with one of the surface's halogen atoms", "what_changes": "the ligand L", "about": "These values are gathered from the members' own records, and the series may have further members that aren't given here. A pair of members is compared in the methods that have both. The methods disagree on it if two put it in opposite orders, each by more than any stated margin, and it's otherwise too close to tell if one is within that margin. Signs are counted likewise. A percentage is null where the mean size is within the margin. Agreement between methods doesn't show that they're right.", "quantities": [{"quantity": "the barrier from the lowest earlier minimum on the surface to the saddle, in eV", "methods_and_checks": ["A model of a step in thermal atomic layer etching. Materials and reagents are varied systematically, so this pair needn't be a known or workable etch. A star marks what is bound to the surface. Each gas is the one written molecule, though some would condense or form dimers, as those of Al and Ga do strongly. Plane-wave PAW DFT on slabs in the DFT code, with no zero-point terms. A learned potential proposed the structures, r²SCAN+rVV10 converged them, and any other method is a single point on those. This sort missed our check against the temperatures at which chlorosilanes begin to exchange Cl for F on fluoride powders, which tests only an order. Over 14 cases, the path's highest point over the free reagent in r²SCAN+rVV10 put 16 of 22 like pairs (73%) in the measured order, where the mark was 75% and chance gives 50%. No other reagent or sort of surface was tested. Si(CH₃)₄, which doesn't react, lay above SiCl₄ on 5 of the 5 fluorides that have both values, where the mark was 5 of 6. No single step's measured barrier was found. RPBE has no dispersion term, so can put a state that dispersion binds, as it does a large adsorbed molecule, far too high. The methods' agreement is therefore also counted without it. A search with twice the effort and another seed led DFT to a highest saddle or a product over 0.1 eV lower in 8 of 28 repeated cases (by up to 1.19 eV), and to another sort of outcome in 3. On bare oxides alone, it found a lower one in 4 of 7. "], "members": [{"member": "Br", "note": "F* + HBr → Br* + HF. H goes to a bridging F of the same Al atom. The path starts after a move of one of the surface's F, whose barrier is unknown. In r²SCAN+rVV10 this path's own products lie 0.1 eV above the saddle. In r²SCAN+rVV10 another proposed path, which wasn't followed, has a saddle 0.5 eV lower. Its own record lists a doubt.", "r²SCAN+rVV10": 1.25, "HSE06-D3(BJ)": 1.19, "rev-vdW-DF2": 1.18, "RPBE": 1.08, "ωB97M-V": 1.12}, {"member": "Cl", "note": "F* + HCl → Cl* + HF. H goes to a terminal F of the same Al atom. The path starts after a move of one of the surface's F, whose barrier is unknown. No path was converged up to one of its minima, so a higher saddle may lie there. In r²SCAN+rVV10 another proposed path, which the kept run didn't follow, has a saddle 0.6 eV lower. Its path's highest saddle is another motion's."}, {"member": "HCOO", "note": "F* + HCOOH → HCOO* + HF. H goes to a terminal F of the same Al atom. No saddle was found on its path, and the barrier is unknown."}, {"member": "I", "note": "F* + HI → I* + HF. H goes to a bridging F of the same Al atom. The path starts after a move of one of the surface's F, whose barrier is unknown. In r²SCAN+rVV10 this path's own products lie 0.2 eV above the saddle. Its own record lists a doubt. It counts from the gas bound at another site.", "r²SCAN+rVV10": 1.13, "HSE06-D3(BJ)": 1.15, "rev-vdW-DF2": 1.0, "RPBE": 0.86, "ωB97M-V": 1.07}, {"member": "acac", "note": "F* + Hacac → acac* + HF. acac is acetylacetonate. H goes to a terminal F of the same Al atom. Its own record lists a doubt. It counts from the gas bound at another site.", "r²SCAN+rVV10": 2.15, "HSE06-D3(BJ)": 2.19, "rev-vdW-DF2": 2.1, "RPBE": 2.39, "ωB97M-V": 2.16}, {"member": "hfac", "note": "F* + Hhfac → hfac* + HF. hfac is hexafluoroacetylacetonate. H goes to a terminal F of the same Al atom. Its own record lists a doubt.", "r²SCAN+rVV10": 1.37, "HSE06-D3(BJ)": 1.58, "rev-vdW-DF2": 1.47, "RPBE": 1.97, "ωB97M-V": 1.41}], "agreement": {"margin": 0.03, "all methods but RPBE": {"on_each_member's_sign": {"agree": 4, "disagree": 0}, "on_each_pair's_order": {"agree": 6, "disagree": 0}}, "all methods": {"on_each_member's_sign": {"agree": 4, "disagree": 0}, "on_each_pair's_order": {"agree": 6, "disagree": 0}}, "HSE06-D3(BJ) against r²SCAN+rVV10": {"on_each_member's_sign": {"agree": 4, "disagree": 0}, "on_each_pair's_order": {"agree": 6, "disagree": 0}, "mean_difference": 0.0525, "mean_absolute_difference_as_percent_of_the_mean_size": 5.6, "mean_absolute_difference_in_changes_between_members_as_percent_of_their_mean_size": 26.1}, "rev-vdW-DF2 against r²SCAN+rVV10": {"on_each_member's_sign": {"agree": 4, "disagree": 0}, "on_each_pair's_order": {"agree": 6, "disagree": 0}, "mean_difference": -0.0375, "mean_absolute_difference_as_percent_of_the_mean_size": 5.9, "mean_absolute_difference_in_changes_between_members_as_percent_of_their_mean_size": 22.3}, "ωB97M-V against r²SCAN+rVV10": {"on_each_member's_sign": {"agree": 4, "disagree": 0}, "on_each_pair's_order": {"agree": 6, "disagree": 0}, "mean_difference": -0.035, "mean_absolute_difference_as_percent_of_the_mean_size": 4.1, "mean_absolute_difference_in_changes_between_members_as_percent_of_their_mean_size": 18.2}, "RPBE against r²SCAN+rVV10": {"on_each_member's_sign": {"agree": 4, "disagree": 0}, "on_each_pair's_order": {"agree": 6, "disagree": 0}, "mean_difference": 0.1, "mean_absolute_difference_as_percent_of_the_mean_size": 21.7, "mean_absolute_difference_in_changes_between_members_as_percent_of_their_mean_size": 95.0}}}, {"quantity": "the largest rise on the whole way from the reactants to the products, any desorption included, in eV", "methods_and_checks": ["A model of a step in thermal atomic layer etching. Materials and reagents are varied systematically, so this pair needn't be a known or workable etch. A star marks what is bound to the surface. Each gas is the one written molecule, though some would condense or form dimers, as those of Al and Ga do strongly. Plane-wave PAW DFT on slabs in the DFT code, with no zero-point terms. A learned potential proposed the structures, r²SCAN+rVV10 converged them, and any other method is a single point on those. This sort missed our check against the temperatures at which chlorosilanes begin to exchange Cl for F on fluoride powders, which tests only an order. Over 14 cases, the path's highest point over the free reagent in r²SCAN+rVV10 put 16 of 22 like pairs (73%) in the measured order, where the mark was 75% and chance gives 50%. No other reagent or sort of surface was tested. Si(CH₃)₄, which doesn't react, lay above SiCl₄ on 5 of the 5 fluorides that have both values, where the mark was 5 of 6. No single step's measured barrier was found. RPBE has no dispersion term, so can put a state that dispersion binds, as it does a large adsorbed molecule, far too high. The methods' agreement is therefore also counted without it. A search with twice the effort and another seed led DFT to a highest saddle or a product over 0.1 eV lower in 8 of 28 repeated cases (by up to 1.19 eV), and to another sort of outcome in 3. On bare oxides alone, it found a lower one in 4 of 7. "], "members": [{"member": "Br", "note": "F* + HBr → Br* + HF. H goes to a bridging F of the same Al atom. The path starts after a move of one of the surface's F, whose barrier is unknown. In r²SCAN+rVV10 this path's own products lie 0.1 eV above the saddle. In r²SCAN+rVV10 another proposed path, which wasn't followed, has a saddle 0.5 eV lower. Its own record lists a doubt.", "r²SCAN+rVV10": 1.59, "HSE06-D3(BJ)": 1.37, "rev-vdW-DF2": 1.36, "RPBE": 1.08, "ωB97M-V": 1.44}, {"member": "Cl", "note": "F* + HCl → Cl* + HF. H goes to a terminal F of the same Al atom. The path starts after a move of one of the surface's F, whose barrier is unknown. No path was converged up to one of its minima, so a higher saddle may lie there. In r²SCAN+rVV10 another proposed path, which the kept run didn't follow, has a saddle 0.6 eV lower. Its path's highest saddle is another motion's. In r²SCAN+rVV10 it is the leaving molecule's desorption (with any later settling of the surface), after the exchange, from the most strongly bound state that a separate search found, into which no path was calculated. Along the path alone it's 1.50 eV. Its own record lists a doubt.", "r²SCAN+rVV10": 1.66, "HSE06-D3(BJ)": 1.44, "rev-vdW-DF2": 1.43, "RPBE": 0.98, "ωB97M-V": 1.51}, {"member": "HCOO", "note": "F* + HCOOH → HCOO* + HF. H goes to a terminal F of the same Al atom. No saddle was found on its path, and the barrier is unknown."}, {"member": "I", "note": "F* + HI → I* + HF. H goes to a bridging F of the same Al atom. The path starts after a move of one of the surface's F, whose barrier is unknown. In r²SCAN+rVV10 this path's own products lie 0.2 eV above the saddle. Its own record lists a doubt.", "r²SCAN+rVV10": 1.62, "HSE06-D3(BJ)": 1.39, "rev-vdW-DF2": 1.39, "RPBE": 0.86, "ωB97M-V": 1.47}, {"member": "acac", "note": "F* + Hacac → acac* + HF. acac is acetylacetonate. H goes to a terminal F of the same Al atom. Its own record lists a doubt. It counts from the gas bound at another site.", "r²SCAN+rVV10": 2.15, "HSE06-D3(BJ)": 2.19, "rev-vdW-DF2": 2.1, "RPBE": 2.39, "ωB97M-V": 2.16}, {"member": "hfac", "note": "F* + Hhfac → hfac* + HF. hfac is hexafluoroacetylacetonate. H goes to a terminal F of the same Al atom. Its rise runs up to a product that has a lower form."}], "agreement": {"margin": 0.03, "all methods but RPBE": {"on_each_member's_sign": {"agree": 4, "disagree": 0}, "on_each_pair's_order": {"agree": 5, "disagree": 0, "too_close_to_tell": 1}}, "all methods": {"on_each_member's_sign": {"agree": 4, "disagree": 0}, "on_each_pair's_order": {"agree": 4, "disagree": 1, "too_close_to_tell": 1}}, "HSE06-D3(BJ) against r²SCAN+rVV10": {"on_each_member's_sign": {"agree": 4, "disagree": 0}, "on_each_pair's_order": {"agree": 5, "disagree": 0, "too_close_to_tell": 1}, "mean_difference": -0.158, "mean_absolute_difference_as_percent_of_the_mean_size": 10.1, "mean_absolute_difference_in_changes_between_members_as_percent_of_their_mean_size": 47.1}, "rev-vdW-DF2 against r²SCAN+rVV10": {"on_each_member's_sign": {"agree": 4, "disagree": 0}, "on_each_pair's_order": {"agree": 5, "disagree": 0, "too_close_to_tell": 1}, "mean_difference": -0.185, "mean_absolute_difference_as_percent_of_the_mean_size": 10.5, "mean_absolute_difference_in_changes_between_members_as_percent_of_their_mean_size": 31.4}, "ωB97M-V against r²SCAN+rVV10": {"on_each_member's_sign": {"agree": 4, "disagree": 0}, "on_each_pair's_order": {"agree": 5, "disagree": 0, "too_close_to_tell": 1}, "mean_difference": -0.11, "mean_absolute_difference_as_percent_of_the_mean_size": 6.6, "mean_absolute_difference_in_changes_between_members_as_percent_of_their_mean_size": 27.9}, "RPBE against r²SCAN+rVV10": {"on_each_member's_sign": {"agree": 4, "disagree": 0}, "on_each_pair's_order": {"agree": 4, "disagree": 1, "too_close_to_tell": 1}, "mean_difference": -0.427, "mean_absolute_difference_as_percent_of_the_mean_size": 31.2, "mean_absolute_difference_in_changes_between_members_as_percent_of_their_mean_size": 184.3}}}, {"quantity": "the saddle's energy from the gas, in eV", "methods_and_checks": ["A model of a step in thermal atomic layer etching. Materials and reagents are varied systematically, so this pair needn't be a known or workable etch. A star marks what is bound to the surface. Each gas is the one written molecule, though some would condense or form dimers, as those of Al and Ga do strongly. Plane-wave PAW DFT on slabs in the DFT code, with no zero-point terms. A learned potential proposed the structures, r²SCAN+rVV10 converged them, and any other method is a single point on those. This sort missed our check against the temperatures at which chlorosilanes begin to exchange Cl for F on fluoride powders, which tests only an order. Over 14 cases, the path's highest point over the free reagent in r²SCAN+rVV10 put 16 of 22 like pairs (73%) in the measured order, where the mark was 75% and chance gives 50%. No other reagent or sort of surface was tested. Si(CH₃)₄, which doesn't react, lay above SiCl₄ on 5 of the 5 fluorides that have both values, where the mark was 5 of 6. No single step's measured barrier was found. RPBE has no dispersion term, so can put a state that dispersion binds, as it does a large adsorbed molecule, far too high. The methods' agreement is therefore also counted without it. A search with twice the effort and another seed led DFT to a highest saddle or a product over 0.1 eV lower in 8 of 28 repeated cases (by up to 1.19 eV), and to another sort of outcome in 3. On bare oxides alone, it found a lower one in 4 of 7. "], "members": [{"member": "Br", "note": "F* + HBr → Br* + HF. H goes to a bridging F of the same Al atom. The path starts after a move of one of the surface's F, whose barrier is unknown. In r²SCAN+rVV10 this path's own products lie 0.1 eV above the saddle. In r²SCAN+rVV10 another proposed path, which wasn't followed, has a saddle 0.5 eV lower. Its own record lists a doubt.", "r²SCAN+rVV10": 0.24, "HSE06-D3(BJ)": 0.27, "rev-vdW-DF2": 0.34, "RPBE": 0.83, "ωB97M-V": 0.27}, {"member": "Cl", "note": "F* + HCl → Cl* + HF. H goes to a terminal F of the same Al atom. The path starts after a move of one of the surface's F, whose barrier is unknown. No path was converged up to one of its minima, so a higher saddle may lie there. In r²SCAN+rVV10 another proposed path, which the kept run didn't follow, has a saddle 0.6 eV lower. Its path's highest saddle is another motion's."}, {"member": "HCOO", "note": "F* + HCOOH → HCOO* + HF. H goes to a terminal F of the same Al atom. No saddle was found on its path, and the barrier is unknown."}, {"member": "I", "note": "F* + HI → I* + HF. H goes to a bridging F of the same Al atom. The path starts after a move of one of the surface's F, whose barrier is unknown. In r²SCAN+rVV10 this path's own products lie 0.2 eV above the saddle. Its own record lists a doubt.", "r²SCAN+rVV10": 0.28, "HSE06-D3(BJ)": 0.34, "rev-vdW-DF2": 0.3, "RPBE": 0.74, "ωB97M-V": 0.27}, {"member": "acac", "note": "F* + Hacac → acac* + HF. acac is acetylacetonate. H goes to a terminal F of the same Al atom. Its own record lists a doubt.", "r²SCAN+rVV10": -0.26, "HSE06-D3(BJ)": -0.03, "rev-vdW-DF2": 0.02, "RPBE": 1.41, "ωB97M-V": -0.22}, {"member": "hfac", "note": "F* + Hhfac → hfac* + HF. hfac is hexafluoroacetylacetonate. H goes to a terminal F of the same Al atom. Its own record lists a doubt.", "r²SCAN+rVV10": -0.52, "HSE06-D3(BJ)": 0.0, "rev-vdW-DF2": -0.04, "RPBE": 1.65, "ωB97M-V": -0.37}], "agreement": {"margin": 0.03, "all methods but RPBE": {"on_each_member's_sign": {"agree": 2, "disagree": 0, "too_close_to_tell": 2}, "on_each_pair's_order": {"agree": 4, "disagree": 1, "too_close_to_tell": 1}}, "all methods": {"on_each_member's_sign": {"agree": 2, "disagree": 2}, "on_each_pair's_order": {"agree": 0, "disagree": 6}}, "HSE06-D3(BJ) against r²SCAN+rVV10": {"on_each_member's_sign": {"agree": 2, "disagree": 0, "too_close_to_tell": 2}, "on_each_pair's_order": {"agree": 5, "disagree": 0, "too_close_to_tell": 1}, "mean_difference": 0.21, "mean_absolute_difference_as_percent_of_the_mean_size": 64.6, "mean_absolute_difference_in_changes_between_members_as_percent_of_their_mean_size": 56.6}, "rev-vdW-DF2 against r²SCAN+rVV10": {"on_each_member's_sign": {"agree": 3, "disagree": 0, "too_close_to_tell": 1}, "on_each_pair's_order": {"agree": 5, "disagree": 1}, "mean_difference": 0.22, "mean_absolute_difference_as_percent_of_the_mean_size": 67.7, "mean_absolute_difference_in_changes_between_members_as_percent_of_their_mean_size": 53.8}, "ωB97M-V against r²SCAN+rVV10": {"on_each_member's_sign": {"agree": 4, "disagree": 0}, "on_each_pair's_order": {"agree": 5, "disagree": 0, "too_close_to_tell": 1}, "mean_difference": 0.0525, "mean_absolute_difference_as_percent_of_the_mean_size": 17.7, "mean_absolute_difference_in_changes_between_members_as_percent_of_their_mean_size": 16.9}, "RPBE against r²SCAN+rVV10": {"on_each_member's_sign": {"agree": 2, "disagree": 2}, "on_each_pair's_order": {"agree": 0, "disagree": 6}, "mean_difference": 1.22, "mean_absolute_difference_as_percent_of_the_mean_size": 376.2, "mean_absolute_difference_in_changes_between_members_as_percent_of_their_mean_size": 214.1}}}, {"quantity": "the adsorption energy, in eV", "methods_and_checks": ["A model of a step in thermal atomic layer etching. Materials and reagents are varied systematically, so this pair needn't be a known or workable etch. A star marks what is bound to the surface. Each gas is the one written molecule, though some would condense or form dimers, as those of Al and Ga do strongly. Plane-wave PAW DFT on slabs in the DFT code, with no zero-point terms. A learned potential proposed the structures, r²SCAN+rVV10 converged them, and any other method is a single point on those. This sort missed our check against the temperatures at which chlorosilanes begin to exchange Cl for F on fluoride powders, which tests only an order. Over 14 cases, the path's highest point over the free reagent in r²SCAN+rVV10 put 16 of 22 like pairs (73%) in the measured order, where the mark was 75% and chance gives 50%. No other reagent or sort of surface was tested. Si(CH₃)₄, which doesn't react, lay above SiCl₄ on 5 of the 5 fluorides that have both values, where the mark was 5 of 6. No single step's measured barrier was found. RPBE has no dispersion term, so can put a state that dispersion binds, as it does a large adsorbed molecule, far too high. The methods' agreement is therefore also counted without it. A search with twice the effort and another seed led DFT to a highest saddle or a product over 0.1 eV lower in 8 of 28 repeated cases (by up to 1.19 eV), and to another sort of outcome in 3. On bare oxides alone, it found a lower one in 4 of 7. "], "members": [{"member": "Br", "note": "F* + HBr → Br* + HF. Its own record lists a doubt.", "r²SCAN+rVV10": -1.01, "HSE06-D3(BJ)": -0.92, "rev-vdW-DF2": -0.84, "RPBE": -0.25, "ωB97M-V": -0.85}, {"member": "Cl", "note": "F* + HCl → Cl* + HF. Its own record lists a doubt.", "r²SCAN+rVV10": -1.12, "HSE06-D3(BJ)": -0.99, "rev-vdW-DF2": -0.94, "RPBE": -0.37, "ωB97M-V": -0.96}, {"member": "HCOO", "note": "F* + HCOOH → HCOO* + HF.", "r²SCAN+rVV10": -2.17, "HSE06-D3(BJ)": -2.02, "rev-vdW-DF2": -1.89, "RPBE": -1.16, "ωB97M-V": -2.1}, {"member": "I", "note": "F* + HI → I* + HF. Its own record lists a doubt.", "r²SCAN+rVV10": -0.84, "HSE06-D3(BJ)": -0.82, "rev-vdW-DF2": -0.7, "RPBE": -0.12, "ωB97M-V": -0.8}, {"member": "acac", "note": "F* + Hacac → acac* + HF. acac is acetylacetonate. Its own record lists a doubt.", "r²SCAN+rVV10": -2.41, "HSE06-D3(BJ)": -2.22, "rev-vdW-DF2": -2.08, "RPBE": -0.99, "ωB97M-V": -2.38}, {"member": "hfac", "note": "F* + Hhfac → hfac* + HF. hfac is hexafluoroacetylacetonate. Its own record lists a doubt.", "r²SCAN+rVV10": -1.89, "HSE06-D3(BJ)": -1.58, "rev-vdW-DF2": -1.52, "RPBE": -0.32, "ωB97M-V": -1.78}], "agreement": {"margin": 0.03, "all methods but RPBE": {"on_each_member's_sign": {"agree": 6, "disagree": 0}, "on_each_pair's_order": {"agree": 15, "disagree": 0}}, "all methods": {"on_each_member's_sign": {"agree": 6, "disagree": 0}, "on_each_pair's_order": {"agree": 13, "disagree": 2}}, "HSE06-D3(BJ) against r²SCAN+rVV10": {"on_each_member's_sign": {"agree": 6, "disagree": 0}, "on_each_pair's_order": {"agree": 15, "disagree": 0}, "mean_difference": 0.148, "mean_absolute_difference_as_percent_of_the_mean_size": 9.4, "mean_absolute_difference_in_changes_between_members_as_percent_of_their_mean_size": 14.6}, "rev-vdW-DF2 against r²SCAN+rVV10": {"on_each_member's_sign": {"agree": 6, "disagree": 0}, "on_each_pair's_order": {"agree": 15, "disagree": 0}, "mean_difference": 0.245, "mean_absolute_difference_as_percent_of_the_mean_size": 15.6, "mean_absolute_difference_in_changes_between_members_as_percent_of_their_mean_size": 14.3}, "ωB97M-V against r²SCAN+rVV10": {"on_each_member's_sign": {"agree": 6, "disagree": 0}, "on_each_pair's_order": {"agree": 15, "disagree": 0}, "mean_difference": 0.095, "mean_absolute_difference_as_percent_of_the_mean_size": 6.0, "mean_absolute_difference_in_changes_between_members_as_percent_of_their_mean_size": 8.7}, "RPBE against r²SCAN+rVV10": {"on_each_member's_sign": {"agree": 6, "disagree": 0}, "on_each_pair's_order": {"agree": 13, "disagree": 2}, "mean_difference": 1.04, "mean_absolute_difference_as_percent_of_the_mean_size": 66.0, "mean_absolute_difference_in_changes_between_members_as_percent_of_their_mean_size": 53.8}}}, {"quantity": "the reaction energy, in eV", "methods_and_checks": ["A model of a step in thermal atomic layer etching. Materials and reagents are varied systematically, so this pair needn't be a known or workable etch. A star marks what is bound to the surface. Each gas is the one written molecule, though some would condense or form dimers, as those of Al and Ga do strongly. Plane-wave PAW DFT on slabs in the DFT code, with no zero-point terms. A learned potential proposed the structures, r²SCAN+rVV10 converged them, and any other method is a single point on those. This sort missed our check against the temperatures at which chlorosilanes begin to exchange Cl for F on fluoride powders, which tests only an order. Over 14 cases, the path's highest point over the free reagent in r²SCAN+rVV10 put 16 of 22 like pairs (73%) in the measured order, where the mark was 75% and chance gives 50%. No other reagent or sort of surface was tested. Si(CH₃)₄, which doesn't react, lay above SiCl₄ on 5 of the 5 fluorides that have both values, where the mark was 5 of 6. No single step's measured barrier was found. RPBE has no dispersion term, so can put a state that dispersion binds, as it does a large adsorbed molecule, far too high. The methods' agreement is therefore also counted without it. A search with twice the effort and another seed led DFT to a highest saddle or a product over 0.1 eV lower in 8 of 28 repeated cases (by up to 1.19 eV), and to another sort of outcome in 3. On bare oxides alone, it found a lower one in 4 of 7. "], "members": [{"member": "Br", "note": "F* + HBr → Br* + HF. Its own record lists a doubt.", "r²SCAN+rVV10": 0.38, "HSE06-D3(BJ)": 0.24, "rev-vdW-DF2": 0.38, "RPBE": 0.48, "ωB97M-V": 0.33}, {"member": "Cl", "note": "F* + HCl → Cl* + HF. Its own record lists a doubt.", "r²SCAN+rVV10": 0.35, "HSE06-D3(BJ)": 0.25, "rev-vdW-DF2": 0.35, "RPBE": 0.41, "ωB97M-V": 0.31}, {"member": "HCOO", "note": "F* + HCOOH → HCOO* + HF.", "r²SCAN+rVV10": -1.12, "HSE06-D3(BJ)": -1.06, "rev-vdW-DF2": -0.97, "RPBE": -0.48, "ωB97M-V": -1.13}, {"member": "I", "note": "F* + HI → I* + HF. Its own record lists a doubt.", "r²SCAN+rVV10": 0.51, "HSE06-D3(BJ)": 0.31, "rev-vdW-DF2": 0.51, "RPBE": 0.65, "ωB97M-V": 0.45}, {"member": "acac", "note": "F* + Hacac → acac* + HF. acac is acetylacetonate. The surface after is in the lowest form that was found with the ligand on that atom, and not the path's own. Its own record lists a doubt.", "r²SCAN+rVV10": -1.25, "rev-vdW-DF2": -1.05, "RPBE": -0.24, "HSE06-D3(BJ)": -1.23, "ωB97M-V": -1.33}, {"member": "hfac", "note": "F* + Hhfac → hfac* + HF. hfac is hexafluoroacetylacetonate. The surface after is in the lowest form that was found with the ligand on that atom, and not the path's own. r²SCAN+rVV10 chose that product, and in RPBE the path's own is lower. Its own record lists a doubt.", "r²SCAN+rVV10": -1.24, "rev-vdW-DF2": -0.86, "RPBE": 0.38, "HSE06-D3(BJ)": -0.94, "ωB97M-V": -1.2}], "agreement": {"margin": 0.03, "all methods but RPBE": {"on_each_member's_sign": {"agree": 6, "disagree": 0}, "on_each_pair's_order": {"agree": 12, "disagree": 1, "too_close_to_tell": 2}}, "all methods": {"on_each_member's_sign": {"agree": 5, "disagree": 1}, "on_each_pair's_order": {"agree": 10, "disagree": 2, "too_close_to_tell": 3}}, "HSE06-D3(BJ) against r²SCAN+rVV10": {"on_each_member's_sign": {"agree": 6, "disagree": 0}, "on_each_pair's_order": {"agree": 12, "disagree": 1, "too_close_to_tell": 2}, "mean_difference": -0.01, "mean_absolute_difference_as_percent_of_the_mean_size": 16.9, "mean_absolute_difference_in_changes_between_members_as_percent_of_their_mean_size": 21.3}, "rev-vdW-DF2 against r²SCAN+rVV10": {"on_each_member's_sign": {"agree": 6, "disagree": 0}, "on_each_pair's_order": {"agree": 12, "disagree": 1, "too_close_to_tell": 2}, "mean_difference": 0.122, "mean_absolute_difference_as_percent_of_the_mean_size": 15.1, "mean_absolute_difference_in_changes_between_members_as_percent_of_their_mean_size": 17.5}, "ωB97M-V against r²SCAN+rVV10": {"on_each_member's_sign": {"agree": 6, "disagree": 0}, "on_each_pair's_order": {"agree": 13, "disagree": 0, "too_close_to_tell": 2}, "mean_difference": -0.0333, "mean_absolute_difference_as_percent_of_the_mean_size": 5.8, "mean_absolute_difference_in_changes_between_members_as_percent_of_their_mean_size": 5.0}, "RPBE against r²SCAN+rVV10": {"on_each_member's_sign": {"agree": 5, "disagree": 1}, "on_each_pair's_order": {"agree": 10, "disagree": 2, "too_close_to_tell": 3}, "mean_difference": 0.595, "mean_absolute_difference_as_percent_of_the_mean_size": 73.6, "mean_absolute_difference_in_changes_between_members_as_percent_of_their_mean_size": 72.9}}}]}